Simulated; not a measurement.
{"formula": "Sr2CrSnO6", "space_group": "C2/m", "property": "electronic permittivity and Born charges", "method": {"name": "HSE06 perturbation theory, with the ions held, on the structure from r²SCAN+U (U = 1 eV on Cr), in its magnetic order", "program": "dft", "known_error": "In our tests of HSE06 on 15 magnetic insulators, beside four in which it gave no value or didn't finish, the electronic permittivity was typically 6% from the measured one, and no crystal's mean error was much over 10%, except in two compounds of Eu, whose values were 20 and 51% too high."}, "notes": ["The indices and the reflectance, at normal incidence, hold well below the gap and above the vibrations, and the polarisability is by Clausius and Mossotti's relation. A single permittivity is a mean over directions, and the single index and the reflectance follow from the mean electronic permittivity. The principal indices are listed lowest first, and the birefringence is their spread.", "Tensors have x along a and y in the plane of a and b, and a Born tensor is that of the atom at its site's listed position, with a row for each direction of the field. An element's sites are numbered in the structure's order.", "The structure's stability wasn't tested in HSE06.", "The values leave out spin–orbit coupling.", "The remaining notes are on the crystal's structure and ground state.", "r²SCAN+U can choose the wrong magnetic order, or give one to a crystal that really has none.", "With a U, an order of the d orbitals can distort a crystal far more than it really does."], "caution": "Some of these results are doubtful; see the notes after them.", "values": {"electronic_permittivity": 4.75, "refractive_index": 2.18, "principal_refractive_indices": [2.093, 2.222, 2.223], "birefringence": 0.13, "reflectance_below_the_gap": 0.138, "electronic_polarisability_Å3_per_formula_unit": 16.2, "electronic_permittivity_tensor": [[4.62, 0, -0.28], [0, 4.94, 0], [-0.28, 0, 4.7]], "born_charges_e": [{"site": "Sr", "mean": 2.53, "tensor": [[2.53, 0, -0.05], [0, 2.54, 0], [-0.1, 0, 2.53]]}, {"site": "Cr", "mean": 5.49, "tensor": [[5.21, 0, -0.5], [0, 6.07, 0], [-1.14, 0, 5.18]]}, {"site": "Sn", "mean": 5.34, "tensor": [[5.1, 0, -0.77], [0, 5.53, 0], [0.11, 0, 5.4]]}, {"site": "O1", "mean": -2.45, "tensor": [[-2.98, 0, -0.93], [0, -1.73, 0], [-0.99, 0, -2.65]]}, {"site": "O2", "mean": -2.75, "tensor": [[-2.35, -0.8, 0.81], [-0.87, -3.3, 1.04], [0.8, 1.0, -2.59]]}]}, "structure": {"cell": {"a": 9.666, "b": 5.528, "c": 5.58, "beta": 124.83}, "sites": [["Sr", "4i", 0.2509, 0, 0.7535], ["Cr", "2a", 0, 0, 0], ["Sn", "2d", 0, 0.5, 0.5], ["O", "4i", 0.2466, 0, 0.298], ["O", "8j", 0.0268, 0.241, 0.7879]], "relaxed_in": "r²SCAN+U (U = 1 eV on Cr)", "starting_structure": "a calculated one from the Alexandria database"}, "ground_state": {"method": "r²SCAN+U", "program": "dft", "energy_above_hull_meV_per_atom": 51, "magnetic_order": "ferromagnetic"}, "notes_on_the_results": {"notes": ["Where the gap without exact exchange is narrow or closed, as it is here, HSE06's electronic permittivity can be far off.", "The remaining notes are on the crystal's structure and ground state.", "The crystal's relaxation began in space group Fm-3m with 10 atoms in the primitive cell, and didn't keep that symmetry.", "In our tests on oxides of tetravalent or pentavalent Cr, so narrow a gap in r²SCAN with a U was typically a quarter of HSE06's. So it may be several times too narrow, though the only one that we could set against measurement was too wide."]}, "run_times": {"this_property": ["HSE06 single point (10 atoms, 4×4×4 k-mesh, spin-polarised): 2.2 min on 16 vCPUs (Intel Xeon).", "HSE06 DFPT permittivity and Born charges with their ground state (10 atoms, 4×4×4 k-mesh, further k-points of its own for the field's response, spin-polarised): 17 min on 16 vCPUs (Intel Xeon).", "Together these used 5.1 vCPU-hours."]}}